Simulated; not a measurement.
{"formula": "RbNpNbO6", "space_group": "Imma", "property": "refractive index and optical absorption", "method": {"name": "r²SCAN by independent particles, moved to HSE06's gap, without excitons, local fields, phonons or spin–orbit coupling", "program": "dft", "known_error": "We have no test on magnets, and in our tests on 54 other crystals with direct gaps over 1.2 eV, it missed the refractive index measured below the gap by 3% on average."}, "notes": ["In a magnet one shift for all transitions is crude, and those within an ion's own shell, which colour many such crystals, are missing. With Np, spin–orbit coupling could lower the edge by anything from almost nothing to about 1.2 eV, and no value from this spectrum is corrected for that. If p, d or f levels of Np form a band edge, spin–orbit coupling mixes them, which can brighten a weak or forbidden transition, though not one that parity forbids. r²SCAN misplaces the f levels of Np, so the transitions from or to them are unreliable.", "Spin–orbit coupling, which is left out, splits a partly filled f shell, and may change the gap and this spectrum markedly.", "The onsets share the error of HSE06's gap. We have no test on such magnets, and in our tests on four magnetic dioxides of actinides HSE06 missed the measured gap by 0.3 eV on average.", "The remaining notes are on the crystal's structure and ground state.", "A partly filled 5f shell has several states in r²SCAN, and a calculation can end in one that is up to 0.1 eV per atom above the lowest, with another gap and another ranking of the magnetic orders.", "The ground state's moments on neptunium are the spins alone, without the orbital moments that spin–orbit coupling brings. The real moments on neptunium, and their order, may be quite different, or they may vanish.", "r²SCAN puts the filled 5f levels of neptunium too high and the empty ones too low, so the real gap may be much wider than r²SCAN's, as it was by 1.5 to 2 eV in our tests of three dioxides.", "With spin–orbit coupling a gap in r²SCAN is usually too narrow, so it needn't be nearer the real one than the gap without.", "r²SCAN can choose the wrong magnetic order, or give one to a crystal that really has none."], "caution": "The crystal's structure or ground state is in some doubt; see the notes after the results.", "values": {"refractive_index_at_long_wavelengths": 2.09, "electronic_permittivity": 4.38, "refractive_index_at_589_nm": 2.18, "refractive_index_at_589_nm_by_polarisation": {"along a": 2.21, "along b": 2.17, "along c": 2.16}, "birefringence_at_long_wavelengths": 0.039, "birefringence_at_589_nm": 0.046, "abbe_number": 17, "onset_of_direct_absorption_at_1_per_μm_eV": 3.8, "onset_above_band_gap_eV": 0.57, "onset_of_direct_absorption_at_10_per_μm_eV": 4.06, "direct_absorption_at_589_nm_per_μm": 0, "efficiency_of_an_ideal_solar_cell_0.5_μm_thick_by_direct_absorption_percent": 0.4}, "structure": {"cell": {"a": 7.412, "b": 7.763, "c": 10.67}, "sites": [["Rb", "4e", 0, 0.25, 0.6099], ["Np", "4a", 0, 0, 0], ["Nb", "4c", 0.25, 0.25, 0.25], ["O", "4e", 0, 0.25, 0.3067], ["O", "4e", 0, 0.25, 0.925], ["O", "16j", 0.1956, 0.0662, 0.125]], "relaxed_in": "r²SCAN", "starting_structure": "a calculated one from the Alexandria database"}, "ground_state": {"method": "r²SCAN", "program": "dft", "energy_above_hull_meV_per_atom": 31, "magnetic_order": "antiferromagnetic"}, "notes_on_the_results": {"notes": ["Every transition is moved up by 1.40 eV, which makes the least direct gap 3.23 eV, as in HSE06. That is also its band gap.", "The transition across r²SCAN's least direct gap is forbidden or nearly so: its Kane energy 2|p|²/m is under 0.01 eV. The first transition at that point whose mean Kane energy is 1 eV or more lies 1.27 eV higher.", "Direct absorption that is under 1 per μm, but can still matter in a thick piece, begins at the least direct gap of 3.23 eV.", "The polarisations' onsets lie close together: their spread, from where one reaches 1 per μm to where all do, is 0.06 eV.", "Up to 10 eV, the mean ε₂, smoothed by 0.1 eV, has peaks of 4.9 at 4.8 eV and 5.7 at 6.8 eV.", "The remaining notes are on the crystal's structure and ground state.", "The ground state's band edges weren't searched for again with spin–orbit coupling, so its gap with that may be too wide."]}, "run_times": {"this_property": ["HSE06 single point with band energies, 2 runs (36 atoms, 18 k-points, bands at 8 k-points, spin-polarised): 16 to 19 min each on 32 vCPUs (Intel Xeon).", "PBEsol+U single point, 2 runs (36 atoms, 4 k-points, spin-polarised): 40 to 50 s each on 4 vCPUs (Intel Xeon).", "PBEsol+U search for the lowest filling of the orbitals (36 atoms, 4 k-points, spin-polarised, light settings): 2.3 min on 4 vCPUs (Intel Xeon).", "r²SCAN single point with independent-particle optics, 2 runs (36 atoms, 64 k-points, spin-polarised): 86 s (1 k-point for the optics, 122 empty bands) and 29 min (191 empty bands, k·p interpolation between the k-points) on 16 vCPUs (Intel Xeon).", "Together these used 28 vCPU-hours."]}}